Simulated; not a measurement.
{"formula": "Li2Ba4Cd3As6", "space_group": "Cmcm", "property": "Bader charges", "method": {"name": "r²SCAN+rVV10, with Bader's analysis of the density", "program": "our DFT code", "known_error": "In our tests on over 100 crystals, our DFT code's and VASP's mean charges of an element differed by 0.01 e in the median, and by about 0.3 e at most, in perchlorates, where our DFT code's match a calculation with all the electrons."}, "notes": ["Sites are numbered by element in the order of the structure's list, and are given only where an element's atoms differ by 0.05 e or more.", "A Bader charge is not an oxidation state: in a salt it's usually smaller, and in an alloy it also counts how the atoms share the space.", "Our own script averages the atoms' charges, and gives any maximum of the density on a bond between two like atoms of a non-metal or metalloid to those atoms."], "caution": "The crystal's structure or ground state is in some doubt; see the notes after the results.", "structure": {"cell": {"a": 4.599, "b": 20.322, "c": 17.131}, "sites": [["Li", "4c", 0, 0.0639, 0.25], ["Li", "4c", 0, 0.3505, 0.25], ["Ba", "8f", 0, 0.3268, 0.5696], ["Ba", "8f", 0, 0.4836, 0.1217], ["Cd", "4c", 0, 0.2041, 0.25], ["Cd", "8f", 0, 0.1488, 0.6235], ["As", "4c", 0, 0.6201, 0.25], ["As", "4c", 0, 0.9319, 0.25], ["As", "8f", 0, 0.0606, 0.0129], ["As", "8f", 0, 0.2809, 0.1177]], "relaxed_in": "r²SCAN+rVV10", "starting_structure": "a calculated one from the Materials Project"}, "values": {"mean_charges_e": {"Li": 0.87, "Ba": 1.3, "Cd": 0.36, "As": -1.34}, "charges_of_unlike_sites_e": {"Ba1": 1.33, "Ba2": 1.28, "As1": -1.64, "As2": -1.59, "As3": -1.13, "As4": -1.27}, "mean_basin_volumes_Å3": {"Li": 4.0, "Ba": 27.3, "Cd": 23.7, "As": 35.3}}, "ground_state": {"method": "r²SCAN+rVV10", "program": "our DFT code", "energy_above_hull_meV_per_atom": 0, "magnetic_order": "none"}, "notes_on_the_results": {"notes": ["The remaining notes are on the crystal's structure and ground state.", "At its size, the gap in r²SCAN+rVV10 is typically 20 to 40% too narrow, by our tests, and can be under half the real one."]}, "run_times": {"this_property": ["Our DFT code, r²SCAN+rVV10 single point with Bader charges (30 atoms, 81 k-points): 49 s on 16 vCPUs (AMD EPYC)."]}}